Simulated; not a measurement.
{"formula": "Ba2LaTaO6", "space_group": "P2_1/c", "property": "refractive index and optical absorption", "method": {"name": "r²SCAN by independent particles, moved to HSE06's gap, without excitons, local fields, phonons or spin–orbit coupling", "program": "dft", "known_error": "In our tests on 54 crystals with direct gaps over 1.2 eV, it missed the refractive index measured below the gap by 3% on average, while Abbe numbers were about a quarter too high, and absorption near the edge was often only half the measured."}, "notes": ["r²SCAN misplaces the f levels of La, so the transitions from or to them are unreliable.", "The onsets share the error of HSE06's gap. In our tests on 35 oxides of early transition metals to which it gave over 4 eV, HSE06's gap was always wider than the measured one, mostly an edge of absorption, by 1.0 eV on average.", "The remaining notes are on the crystal's structure and ground state.", "In a wide-gap oxide of Ti, V, Nb, Ta, Mo or W, the gap in r²SCAN is typically 0 to 15% below the measured edge of absorption, by our tests."], "values": {"refractive_index_at_long_wavelengths": 2.02, "electronic_permittivity": 4.07, "refractive_index_at_589_nm": 2.06, "refractive_index_at_589_nm_by_polarisation": {"along b": 2.05, "at 21° from c": 2.05, "at 14° from a": 2.07}, "birefringence_at_long_wavelengths": 0.018, "birefringence_at_589_nm": 0.019, "abbe_number": 36, "onset_of_direct_absorption_at_1_per_μm_eV": 5.41, "onset_above_band_gap_eV": 0.3, "onset_of_direct_absorption_at_10_per_μm_eV": 5.94, "direct_absorption_at_589_nm_per_μm": 0, "efficiency_of_an_ideal_solar_cell_0.5_μm_thick_by_direct_absorption_percent": 0.0}, "structure": {"cell": {"a": 6.165, "b": 6.097, "c": 10.537, "beta": 125.15}, "sites": [["Ba", "4e", 0.2585, 0.0067, 0.752], ["La", "2a", 0, 0, 0], ["Ta", "2d", 0.5, 0, 0.5], ["O", "4e", 0.2029, 0.0045, 0.2737], ["O", "4e", 0.3053, 0.7222, 0.0387], ["O", "4e", 0.3227, 0.2395, 0.5391]], "relaxed_in": "r²SCAN", "starting_structure": "a calculated one from the Materials Project"}, "ground_state": {"method": "r²SCAN", "program": "dft", "energy_above_hull_meV_per_atom": 0, "magnetic_order": "none"}, "notes_on_the_results": {"notes": ["Every transition is moved up by 0.97 eV, which makes the least direct gap 5.20 eV, as in HSE06. The band gap in HSE06 is 5.11 eV, and without phonons nothing is absorbed between the two.", "The transition across r²SCAN's least direct gap, at Γ, is forbidden or nearly so: its Kane energy 2|p|²/m is under 0.01 eV. The first transition at that point whose mean Kane energy is 1 eV or more lies 0.79 eV higher.", "Some polarisation reaches 1 per μm at 5.38 eV, and at 5.46 eV all of them do, a spread of 0.08 eV. The first polarisation lies along b and the last perpendicular to the ab plane, 90° apart.", "Up to 12 eV, the mean ε₂, smoothed, has peaks of 6.8 at 6.7 eV, 6.0 at 7.5 eV and 4.8 at 11.0 eV."]}, "run_times": {"this_property": ["HSE06 single point with band energies (20 atoms, 18 k-points, bands at 9 k-points): 33 s on 16 vCPUs (AMD EPYC).", "r²SCAN single point with independent-particle optics, 2 runs (20 atoms, 60 k-points): 33 s (1 k-point for the optics, 91 empty bands) and 20 min (121 empty bands) on 4 vCPUs (AMD EPYC).", "Together these used 90 vCPU-minutes."]}}